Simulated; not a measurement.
{"formula": "YbPdCu4", "space_group": "F-43m", "property": "plasma frequency and Fermi velocity", "method": {"name": "r²SCAN", "program": "The DFT code and BoltzTraP2 26.3.1", "known_error": "In our tests on 28 metals, its plasma frequencies missed the measured ones by 13% in the median and were mostly too high, most of all in the magnets Fe and FeSn, at 1.7 and 2.6 times the measured."}, "notes": ["BoltzTraP2 interpolated the bands from 1330 irreducible k-points. The sums over the Fermi surface are at 300 K, without spin–orbit coupling. The plasma frequency is Drude's, unscreened. All electrons are taken to have one mean free path λ, which isn't calculated. Correlations that make electrons heavier are left out.", "The remaining notes are on the crystal's structure and ground state.", "A real form can lie above another if it is made at high pressure or temperature. DFT can also misrank two forms, as r²SCAN puts rutile above anatase, and hcp Co above bcc.", "r²SCAN binds trivalent Yb too weakly, by about 0.6 eV for each Yb atom beyond its usual error, and divalent YbCl₂ by 0.4, in our tests against measurement. It also puts Yb's filled 4f levels too high, which narrows the gap of a compound of divalent Yb or closes it."], "caution": "The crystal's structure or ground state is in some doubt; see the notes after the results.", "structure": {"cell": {"a": 6.989}, "sites": [["Yb", "4a", 0, 0, 0], ["Pd", "4c", 0.25, 0.25, 0.25], ["Cu", "16e", 0.6242, 0.6242, 0.6242]], "relaxed_in": "r²SCAN", "starting_structure": "a calculated one from the Materials Project"}, "values": {"plasma_frequency_eV": 4.05, "rms_fermi_velocity_1e5_m_per_s": 4.47, "resistivity_times_mean_free_path_1e-16_ohm_m2": 13.9}, "ground_state": {"method": "r²SCAN", "program": "dft", "energy_above_hull_meV_per_atom": 14, "magnetic_order": "none"}, "notes_on_the_results": {"notes": ["On their own k-mesh, these sums have 0.45 states per eV and atom at the Fermi level.", "The remaining notes are on the crystal's structure and ground state.", "The crystal lies 14 meV per atom above another structure of this formula, one built by analogy with a form of CeCu₄Ga, in space group Cmmm.", "Spin–orbit coupling takes the ground state's density of states at the Fermi level from 0.46 to 1.04 per eV per atom. So large a change may come from a sharp peak, and is then unreliable."]}, "run_times": {"this_property": ["r²SCAN single point with band energies, 7 runs (6 atoms, 8×8×8 k-mesh): from 19 s (bands at 45 k-points) to 64 s (bands at 320 k-points) on 4 vCPUs, summing to 4.3 min.", "r²SCAN single point with band energies, 3 runs (6 atoms, 8×8×8 k-mesh): from 16 s (bands at 511 k-points) to 26 s (bands at 665 k-points) on 16 vCPUs (AMD EPYC), summing to 67 s.", "BoltzTraP2, band interpolation and Boltzmann transport, 5 runs (6 atoms, 10 bands): from 16 s (45 irreducible k-points) to 66 s (1,330 irreducible k-points) on 4 vCPUs (AMD EPYC), summing to 2.6 min.", "Together these used 46 vCPU-minutes."]}}